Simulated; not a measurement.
{"material": "amorphous SiO₂/largely crystalline HfO₂ with an oxide layer of 75% Po and 25% Lu", "family": "dipole layers between amorphous silica and largely crystalline hafnia", "design": {"dopant": "Lu", "codopant": "Po", "share": 75}, "added_cations_1e14_per_cm2": {"Lu": 1.81, "Po": 5.44}, "method": "Learned potentials made this structure. NEP89 quenched the two films, and PET-MAD relaxed them, and then, with every mass set to 25 u, melted the middle of the stack at 5000 K, held it at 3200 K for 4.5 ps, cooled it to 1400 K in 9 ps and then to 100 K, and relaxed it. r²SCAN in our DFT code at 500 eV (PAW, Γ point, dipole correction) then relaxed it for up to 12 steps, towards 0.12 eV/Å. Atoms tagged 0 stayed where the potentials put them, and those tagged 2 moved as one body. The undoped stacks' and crystalline oxides' values were calculated beforehand in our DFT code, with the same PAW files. A threshold shift is the vacuum step of a blank, which is the same stack with a layer of HfO₂, less this stack's.", "check_against_measurements": {"summary": "This method missed its check against measured shifts twice. At first, against the stack with no layer, only three of La, Al, Y, Mg and Sc had the right sign, where four were asked. The blank was brought in after that, and Ti, Ta, Sr and three lanthanides were tried, the last with Y standing in for them in the melt. Differences between layers were then 0.32 V off (root mean square), where 0.25 was allowed and predicting no change gives 0.44. Against the blank, ten of the 11 shifts were too negative, and two of the three measured as positive weren't reproduced. The most negative shift was about twice the largest reported for it, and for the four new elements with negative measured shifts, differences were no better than predicting none. So the check supports a large change's direction, and not its size. Most measured doses are unknown, and two values are inferred from abstracts. The other elements, and the gap, thickness and energy, are unchecked.", "properties": {"threshold shift": {"bar": "missed, with differences between layers 0.32 V off, where 0.25 was allowed and predicting no change gives 0.44, and two of three measured positive shifts not reproduced", "least_change_taken_as_resolved": "0.75 V"}}}, "limits": "There is no silicon channel, gate metal or fixed charge, and the layer was put at the interface by hand. The potentials have no explicit long-range electrostatics. PET-MAD's energies favour large dipoles more than r²SCAN's do, so it probably exaggerates differences between layers. The slab's free faces can set its gap. The melt's height is fixed by an assumed volume for each oxide, which the added thickness mostly repeats.", "zero_of_the_shifts": "The blank only adds HfO₂ to HfO₂, which should shift nothing, yet its vacuum step lies 0.26 ± 0.05 V from that of the stack with no layer, for an unknown cause. So the zero of these shifts is unsure by about that much, and those from the blank were mostly more negative than the measured ones.", "cells": 125, "threshold_shift_V": {"mean": -0.796, "standard_error": 0.071}, "added_thickness_angstrom": {"mean": 2.983, "standard_error": 0.022}, "slab_gap_r2SCAN_plus_HSE06_opening_eV": {"mean": 3.686, "standard_error": 0.053}, "energy_per_cation_from_crystalline_oxide_eV": {"mean": -0.031, "standard_error": 0.037}, "single_cells_shifts_V": [-0.12, -1.01, -0.86, -1.7, -1.48, -0.09, -1.48, -1.6, -0.52, -1.07, -1.73, -0.36, -1.59, 0.08, -0.58, -0.96, -2.09, -0.44, 0.19, -1.07, -1.44, -0.9, 0.43, -0.78, -1.31, 0.98, -0.92, -1.07, -0.8, -0.85, 0.18, -2.55, -0.41, -0.79, 0.15, -2.12, -1.64, 0.08, -0.8, 0.53, -1.07, -0.38, -1.47, -0.12, -2.35, -0.78, 0.38, 0.4, -1.34, -0.15, 0.34, -0.91, -0.53, -0.2, -0.21, 0.07, -1.25, -0.85, -1.03, -0.93, -0.34, -1.14, -0.38, -1.62, -1.32, -1.5, 0.34, -0.35, -0.86, -0.67, 0.28, 0.23, 1.11, 0.47, -0.67, -1.57, -1.41, -0.58, -1.76, -1.29, -1.59, 0.41, 0.34, -1.28, 0.39, -0.45, -1.51, -0.09, -1.75, -1.77, 0.09, -1.07, 0.32, -0.37, -1.33, -1.02, -1.53, -0.57, -2.29, -1.6, -0.66, -2.37, -1.42, -1.04, -1.54, -1.8, -1.06, -0.63, -0.09, -0.42, -1.07, 0.28, 0.0, -1.29, -0.63, -1.72, -0.85, -0.54, -2.17, -1.09, 0.76, -1.96, -1.34, -0.61, -1.73], "report": "Means over 125 cells, each ± its standard error. Learned potentials melted, quenched and relaxed them, and r²SCAN relaxed their middles further.\nLeft out: 2 because an atom of the melt reached an outer face; 1 because the gap was under 0.2 eV.\nThreshold shift from the blank: −0.80 ± 0.07 V. Single cells scatter by 0.79 V, with quartiles of −1.42, −0.85 and −0.20 V.\nThat is a dipole of −0.29 ± 0.03 D for each added cation, counted positive where the hafnia's side is positive.\nFrom the stack with no layer, the shift would be −0.53 ± 0.07 V. The check against measurements didn't settle which zero is better.\nFormal ionic charges on the same atoms, with no electronic screening, would give −6.90 ± 0.55 V from the blank.\nIn 4 of the cells, HSE06 at fixed atoms moves the shift by −0.05 ± 0.02 V. That isn't included.\nNo measured shift was compared for Lu.\nNo measured shift was compared for Po.\nLu: effective coordination number 5.4, with Lu–O bonds of 2.21 Å. Of its oxygens, 33% also bind Si and 56% Hf. Its depths have a standard deviation of 1.8 Å.\nPo: effective coordination number 3.8, with Po–O bonds of 2.09 Å. Of its oxygens, 36% also bind Si and 51% Hf. Its depths have a standard deviation of 2.2 Å.\nAgainst the stack with no layer, Si–O–Si bridges change by −2.6 ± 0.2 a cell, and oxygens on just one Si by +5.4 ± 0.4. Against the blank, whose HfO₂ itself opens about two bridges, they change by −0.5 ± 0.2 and +1.3 ± 0.4.\nCells with an O–O bond: 2.\nThickness added to the stack with no layer: +2.98 ± 0.02 Å. The melt was held 2.94 Å taller, by an assumed 40.5 Å³ for each added cation with its oxygen, so this thickness mostly repeats an input.\nGap of the whole slab: 3.69 ± 0.05 eV, against 5.09 in the blank. It is r²SCAN's mean of 2.74 eV, plus the 0.94 eV that HSE06 adds in 4 of the cells.\nIn r²SCAN the highest filled state lies 92% on O, with 44% in the two unmelted outer layers. In r²SCAN the lowest empty state lies 48% on Po, 47% on O, with 1% in the two unmelted outer layers. A state's shares are as our DFT code divides it among the atoms, and another division would give other shares.\nEnergy to take in a cation from Lu₂O₃ (space group 206, relaxed in r²SCAN in VASP) and PoO₂ (space group 225, relaxed in r²SCAN in VASP): −0.03 ± 0.04 eV. It includes what the fast quench leaves in the glass.\nr²SCAN's root mean square force on the melted atoms was 0.44 eV/Å before it relaxed them. The largest force left in a cell has a median of 0.19 eV/Å, and is at most 3.00.", "run_times": ["melt and quench of 2 cells with the learned potential PET-MAD, 64 runs (167 atoms): 2,198 to 5,566 s each on 4 vCPUs (AMD EPYC, Intel Xeon).", "r²SCAN relaxation in our DFT code, 126 runs (167 atoms): 464 to 2,508 s each on 16 vCPUs (AMD EPYC, Intel Xeon).", "HSE06 single point in our DFT code, 4 runs (167 atoms): 649 to 1,400 s each on 16 vCPUs (AMD EPYC, Intel Xeon)."]}